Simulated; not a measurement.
{"formula": "Ti5Co", "space_group": "Cmcm", "property": "relaxed structure and formation energy", "method": {"name": "r²SCAN", "program": "dft", "known_error": "On alloys and other crystals with few anions or none in our tests, it missed measured formation enthalpies by 0.05 eV per atom and volumes by 1.5% on average. Its competing phases and elements may have used any of our builds. Put on one zero, their energies agreed within 0.13 meV per atom in nine of ten, but about one magnetic run in fifty ended in another state."}, "notes": ["A learned potential took the relaxation's first steps, and DFT finished it. No distortion of lower symmetry was looked for, except any that an order of spins or orbitals brings, so the crystal may be unstable against one.", "The hull is built from a list of measured and predicted phases of these elements, in the same method. Most of those were relaxed by a learned potential and then loosely by DFT, which in a few left the potential's cell as it was.", "In our tests the cohesive energies of 22 transition metals missed by 0.4 eV per atom on average, and a compound carries its elements' errors in proportion.", "The states at the Fermi level are averaged over about 0.1 eV.", "A label such as Ti1 counts that element's sites, in the structure's order.", "The formation energy is relative to ω-Ti (lower in r²SCAN than its usual form) and ferromagnetic fcc Co (lower in r²SCAN than its usual form).", "Our list of phases has no other structure of this formula, so none was compared.", "r²SCAN puts the magnetic metals Cr, Fe and Co too low in energy beside many of their compounds, so one that has been made can seem unstable, most of all where that element is among its competing phases. In our tests, the formation energies of CoSb, Co₂P, Zr₂Co, HfCo₂, FeGe, FeSi and Cr₃Si lay about 0.1 to 0.2 eV per atom above measured ones, but those of Pt's alloys with Cr or Fe (CrPt₃, FePt, FePt₃ and Fe₃Pt) lay about as far below."], "values": {"formation_energy_eV_per_atom": -0.043, "energy_above_hull_meV_per_atom": 93, "cohesive_energy_eV_per_atom": 4.73, "band_gap_eV": 0.0, "states_at_fermi_level_per_eV_per_atom": 1.09, "unenhanced_sommerfeld_coefficient_mJ_per_K2_per_mol_of_atoms": 2.58, "density_g_per_cm3": 5.19, "volume_Å3_per_atom": 15.9, "magnetic_order": "none", "dimensions_of_bonding": 3, "is_polar": false, "nearest_neighbours_Å": {"Ti–Co": 2.38, "Ti–Ti": 2.58}, "neighbours": {"Ti1": "2 Co at 2.45 Å (180° apart) and 10 Ti (4 at 2.75, 2 at 2.83 and 4 at 3.05 Å) [icosahedron]", "Ti2": "13 Ti at 2.75 to 3.29 Å and 3 Co (1 at 3.16 and 2 at 3.18 Å)", "Ti3": "2 Co at 2.38 and 2.49 Å and 10 Ti at 2.58 to 3.02 Å [icosahedron]", "Co": "12 Ti (6 at 2.38 to 2.49 and 6 at 3.16 to 3.18 Å) [distorted icosahedron]"}, "lowest_mixture_of_other_formulas": [{"formula": "Ti", "share_of_atoms": 0.667}, {"formula": "TiCo", "space_group": "Pm-3m", "share_of_atoms": 0.333, "formation_energy_eV_per_atom": -0.408, "structure_is_from": "the Materials Project"}], "energy_above_that_mixture_meV_per_atom": 93}, "structure": {"cell": {"a": 5.442, "b": 8.091, "c": 8.665}, "sites": [["Ti", "4a", 0, 0, 0], ["Ti", "8f", 0, 0.3434, 0.0617], ["Ti", "8g", 0.2374, 0.611, 0.25], ["Co", "4c", 0, 0.8582, 0.25]], "relaxed_in": "r²SCAN", "before_relaxation": {"source": "a calculated one from the Open Quantum Materials Database", "space_group": "Cmcm", "cell": {"a": 5.427, "b": 8.119, "c": 8.609}, "sites": [["Ti", "4a", 0, 0, 0], ["Ti", "8f", 0, 0.3417, 0.0617], ["Ti", "8g", 0.238, 0.609, 0.25], ["Co", "4c", 0, 0.8542, 0.25]]}}, "notes_on_the_results": {"notes": ["The relaxed crystal is itself among the listed phases, one from OQMD.", "No lower state came from starting with parallel or opposed spins."]}, "run_times": {"relaxation_and_ground_state": ["The learned potential PET-OMat, first guess at the structure, which DFT may not use (12 atoms): 11 s on 4 vCPUs (AMD EPYC).", "r²SCAN single point, 2 runs (12 atoms): 16 s (256 k-points, light settings) and 27 s (48 k-points, spin-polarised) on 4 vCPUs (AMD EPYC).", "r²SCAN single point, 15 runs: from 10 s (12 atoms, 500 k-points) to 44 s (24 atoms, 128 k-points, spin-polarised, light settings) on 16 vCPUs (AMD EPYC), summing to 6.0 min.", "r²SCAN relaxation (12 atoms, 240 k-points, 6 steps): 46 s on 4 vCPUs (Intel Xeon 6975P-C).", "r²SCAN single point with band energies (12 atoms, 256 k-points, bands at 208 k-points): 43 s on 4 vCPUs (AMD EPYC).", "Together these used 1.8 vCPU-hours."]}}